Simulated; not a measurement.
{"formula": "ScTiCu4ZnGa", "space_group": "P4/mmm", "property": "plasma frequency and Fermi velocity", "method": {"name": "r²SCAN", "program": "The DFT code and BoltzTraP2 26.3.1", "known_error": "In our tests on 28 metals, its plasma frequencies missed the measured ones by 13% in the median and were mostly too high, most of all in the magnets Fe and FeSn, at 1.7 and 2.6 times the measured."}, "notes": ["BoltzTraP2 interpolated the bands from 180 irreducible k-points. The sums over the Fermi surface are at 300 K, without spin–orbit coupling. The plasma frequency is Drude's, unscreened. All electrons are taken to have one mean free path λ, which isn't calculated. Correlations that make electrons heavier are left out."], "values": {"plasma_frequency_eV": 4.2, "rms_fermi_velocity_1e5_m_per_s": 4.84, "resistivity_times_mean_free_path_1e-16_ohm_m2": 14.6, "lowest_plasma_frequency_eV": 4.16, "highest_plasma_frequency_eV": 4.21, "resistivity_times_mean_free_path_along_best_axis_1e-16_ohm_m2": 14.4, "resistivity_times_mean_free_path_along_worst_axis_1e-16_ohm_m2": 14.9}, "structure": {"cell": {"a": 4.278, "c": 6.005}, "sites": [["Sc", "1a", 0, 0, 0], ["Ti", "1d", 0.5, 0.5, 0.5], ["Cu", "4i", 0, 0.5, 0.2653], ["Zn", "1b", 0, 0, 0.5], ["Ga", "1c", 0.5, 0.5, 0]], "relaxed_in": "r²SCAN", "starting_structure": "a calculated one from the Open Quantum Materials Database"}, "ground_state": {"method": "r²SCAN", "program": "dft", "energy_above_hull_meV_per_atom": 14, "magnetic_order": "none"}, "notes_on_the_results": {"notes": ["The plasma frequency is 4.21 eV in the ab plane and 4.16 along c, with a root mean square of 4.20. On their own k-mesh, these sums have 0.39 states per eV and atom at the Fermi level.", "The resistivity times λ is 14.4 × 10⁻¹⁶ Ω m² in the ab plane and 14.9 along c, with a harmonic mean of 14.6."]}, "run_times": {"this_property": ["r²SCAN single point with band energies, 2 runs (8 atoms, 392 k-points): 12 s (bands at 75 k-points) and 14 s (bands at 180 k-points) on 4 vCPUs (AMD EPYC).", "r²SCAN single point with band energies (8 atoms, 392 k-points, bands at 320 k-points): 12 s on 16 vCPUs (AMD EPYC).", "BoltzTraP2, band interpolation and Boltzmann transport, 2 runs (8 atoms, 4 bands): 6 s (180 irreducible k-points) and 7 s (75 irreducible k-points) on 4 vCPUs (AMD EPYC).", "Together these used 5.8 vCPU-minutes."]}}